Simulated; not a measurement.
{"property": "core-level binding energies and their shifts (XPS)", "surface": "hydroxylated α-Al₂O₃(0001), with 15.3 bridging OH per nm²", "species": "What this step leaves on the surface.", "step": "Later ligand exchange, on hydroxylated α-Al₂O₃(0001), with 15.3 bridging OH per nm²: first SiCl₄ binds at O–H and loses Cl as HCl; and in this step the grafted group loses Cl as HCl to another O–H", "equation": "O–H* + O–SiCl₃* → (O)₂SiCl₂* + HCl", "notation": "A star marks what is bound to the surface. The atoms before a grafted atom count the surface's hydrogens that its ligands have taken, and it may be bonded to more.", "molecules": ["SiCl₄, silicon tetrachloride", "HCl, hydrogen chloride"], "structure_from": "r²SCAN+rVV10 in our DFT code relaxed it, after a search with a learned potential. In that functional the step's energy is +0.53 eV, where a negative one is downhill. That doesn't show that the step occurs, and the product may have lower forms.", "series": ["Core levels after a step on several surfaces: first SiCl₄ binds at X–H and loses Cl as HCl; and in this step the grafted group loses Cl as HCl to another X–H, changing the surface", "Core levels after a step on hydroxylated α-Al₂O₃(0001), with 15.3 bridging OH per nm²: first MCl₄ binds at O–H and loses Cl as HCl; and in this step the grafted group loses Cl as HCl to another O–H, changing the central atom M", "Core levels after a step on hydroxylated α-Al₂O₃(0001), with 15.3 bridging OH per nm²: first SiL₄ binds at O–H and loses L as HL; and in this step the grafted group loses L as HL to another O–H, changing the ligand L", "Core levels after a step on hydroxylated α-Al₂O₃(0001), with 15.3 bridging OH per nm²: first a precursor of Si binds at O–H and loses Cl as HCl; and in this step the grafted group loses Cl as HCl to another O–H, changing the rest of the precursor", "Core levels after a step on hydroxylated α-Al₂O₃(0001), with 15.3 bridging OH per nm²: SiCl₄ loses one Cl after another, the first as it arrives from the gas, changing the number of ligands already lost"], "slab": "The slab was cut from the bulk crystal, with 4 Al–O₃–Al layers, of which the lowest is held. Each outer Al was replaced by three H. Its back is bare and relaxed. Here its cell has 49 Al, 84 O, 19 H, Si and 2 Cl in all, on 1.37 nm², which makes 0.73 of the added species per nm².", "definition": "A binding energy is the energy that takes one electron out of that atom's core shell, with the other electrons relaxed and the nuclei held, as in the main line of an X-ray photoelectron spectrum (XPS). It counts from the clean face's vacuum level, with the substrate's own lines held where they are on the clean face, as spectra are aligned in practice. A measured spectrum counts from the sample's Fermi level, and so lies several eV lower, so it's the distances between the lines here, the substrate's included, that compare with one. A shift is this line less the other, so that a positive one is a higher binding energy. Its initial-state part is the change in the depth of the shell's Kohn–Sham level without a hole, and its final-state part is the rest, which is negative where the hole is better screened. Satellites, multiplets and vibrations are left out.", "method": "Plane-wave PAW DFT in VASP 6.6.1, in r²SCAN, HSE06 and PBEsol, all on that one structure, with a cutoff of 450 eV, real-space projectors, Gaussian smearing of 0.05 eV, the Γ point, and the Coulomb kernel cut off across the vacuum. The PAW files are Al_GW, O, H, Si_GW and Cl_GW. Each energy is the difference of two self-consistent total energies, with and without the hole (ΔSCF). The hole is spherical and has no spin, and the rest of the core is frozen. The runs have no spin. The electron leaves the slab. Our own classical correction turns the thin slab, with a hole in every cell, into a thick solid with one hole. It treats the hole as a charge in a layered dielectric (after Komsa and Pasquarello, Phys. Rev. Lett. 110, 095505, 2013), whose permittivity is the slab's own answer to a field in r²SCAN. With a hole the bands' fillings are held, with few or no empty bands, so VASP's warnings of too few bands and of their order are expected. The energy is minimised until a step gains under 3 meV, or for at most 16 steps (twice, if those still gain over 30), in PBEsol from the ground state's orbitals, and then in each other functional from the last one's. That aims at the state which grows out of the ground state, though where the hole pulls an empty level down, electrons can drift into it. Charges are Bader's, from critic2, and count the hole's own. They're only a rough guide to a shift, since a hole makes its atom's basin swell, and the border between two atoms of one element moves easily. So a species' gain of Bader electrons overstates what the hole draws from the slab, most of all where its atom is bonded to the surface. A bond here is a distance within about 0.4 Å of the sum of two covalent radii. For H that is 0.3 Å, so a line's fragment may be named without an H that bridges to the surface.", "scale": "The calculation gives only differences, so each functional is made to match one measured line of each element, which no shift depends on: Si 2p3/2 at 107.1 eV in SiH4 gas (our estimate from the 107.3 eV that Ozaki et al., 2016 give for Si 2p, which we take for the doublet's centre); Cl 2p3/2 at 207.39 eV in HCl gas (as given by Beach, 1985); O 1s at 539.9 eV in H2O gas (as given by Ozaki et al., 2016); Al 2p3/2 at 72.7 eV from the Fermi level in aluminium (as given by Preobrajenski et al., 2021), with HSE06 made to match r²SCAN on AlCl3 gas instead. ", "known_errors": "Our lab check was on OH, water and small molecules on oxides, half of them on TiO₂. r²SCAN missed 14 measured shifts between two lines of one element in one sample by 0.30 eV on average, or 11% of their mean size (HSE06 by 0.31 eV and PBEsol by 0.29 eV), and by 1.1 at most, and had the right sign in 14 of the 14 of 0.2 eV or more. It missed 4 distances between lines of unlike elements by 0.34 eV on average, or 0.16% (HSE06 by 0.26 eV and PBEsol by 0.53 eV), and by 0.5 at most. That met our own marks. It had no case like this one, with such a species on this sort of substrate, so these values' errors may be larger. The scale of Al is set in a metallic crystal, and carries over to other materials less well. On such scales r²SCAN's binding energies of gases were off from measurements by -0.1 to +0.1 eV for Sn, -1.2 to -0.3 eV for Ti, -1.1 to -0.3 eV for Cr, +0.3 to +0.4 eV for Fe and +0.2 to +0.9 eV for Co (at most 0.3%), and no other element was tested. A distance between such a line and another element's has that error too, and shifts between like compounds should be surer. On the molecules by which we chose the PAW files, r²SCAN's shifts differed on average from those of all-electron PySCF, whose whole core relaxes, by 0.18 eV for Si (7%; 6 molecules; 0.11 eV in the final-state part alone), 0.09 eV for Cl (3%; 7 molecules; 0.03 eV in the final-state part alone), 0.03 eV for O (2%; 8 molecules; 0.05 eV in the final-state part alone) and 0.15 eV for Al (6%; 6 molecules; 0.09 eV in the final-state part alone). In tests on a few insulators and semiconductors, a line moved by 0.03 eV on average and 0.16 at most with the holes twice as far apart, at the same coverage (21 holes, in PBEsol); by 0.03 eV on average and 0.10 at most with a thicker slab (9 holes, in PBEsol); by 0.01 eV on average and 0.08 at most with a finer k-mesh (15 holes, in PBEsol); by 0.03 eV on average and 0.13 at most with a cutoff of 600 eV and exact projectors (9 holes, in r²SCAN). Between our thin slabs of one compound, the distance of the substrate's own lines from each other varies by up to about 0.4 eV (0.7 in SrTiO₃). No shift of a surface species from a free molecule was checked against measurements, and such a one also has the error of the face's vacuum level. The lines are for this coverage, and include the field of the species in the other cells. In three PBEsol tests outside metals, a quarter of the coverage moved a line by 0.14 to 0.37 eV, or 14 to 27% of the species' change to the vacuum level. A line also depends on its structure: bonds 0.02 Å shorter moved one molecule's Hf 4f by 0.22 eV.", "substrate": {"about": "Its own lines are of a hole on one atom near the clean slab's middle, which is only 4 Å under its outermost atoms, moved by their initial-state shifts to the mean of that element's atoms there.", "binding_energy_eV": {"Al 2p3/2": {"r²SCAN": 77.52, "HSE06": 77.42, "PBEsol": 77.28}, "O 1s": {"r²SCAN": 534.24, "HSE06": 534.16, "PBEsol": 534.34}}, "standard_deviation_of_those_atoms'_levels_in_r²SCAN_eV": {"Al": 0.13, "O": 0.04}, "electronic_permittivity_in_the_slab's_middle_in_r²SCAN": 3.1, "change_of_the_vacuum_level_from_the_clean_face's_in_r²SCAN_eV": 1.09}, "lines": [{"line": "Si 2p3/2", "atom": "Si1", "which_is": "Si in Cl2Si, bonded to 2 Cl, and to 3 O of the surface", "atoms_like_it_with_itself": 1, "bond_lengths_ang": {"Cl": [2.19, 2.23], "surface O": [1.63, 1.63, 2.02]}, "height_over_the_clean_face's_outermost_heavy_atom_ang": 0.8, "binding_energy_eV": {"r²SCAN": 106.96, "HSE06": 107.02, "PBEsol": 106.73}, "shifts": [{"from": "free SiCl4's Si bonded to 4 Cl", "eV": {"r²SCAN": -3.24, "HSE06": -3.26, "PBEsol": -3.25}, "initial-state_part_in_r²SCAN_eV": -2.36, "final-state_part_in_r²SCAN_eV": -0.88}], "in_r²SCAN": {"bader_charge_without_and_with_the_hole_e": [3.06, 2.78], "species'_gain_of_bader_electrons_with_the_hole": 0.59, "correction_for_the_hole's_images_already_included_eV": 2.32}}, {"line": "Cl 2p3/2", "atom": "Cl2", "which_is": "Cl in Cl2Si, bonded to Si", "atoms_like_it_with_itself": 1, "bond_lengths_ang": {"Si": [2.23]}, "hydrogen_bonds": ["accepted from O, 2.02 Å from the H"], "height_over_the_clean_face's_outermost_heavy_atom_ang": 2.4, "binding_energy_eV": {"r²SCAN": 202.64, "HSE06": 202.59, "PBEsol": 202.69}, "shifts": [{"from": "free SiCl4's Cl bonded to Si", "eV": {"r²SCAN": -4.08, "HSE06": -4.13, "PBEsol": -4.0}, "initial-state_part_in_r²SCAN_eV": -2.98, "final-state_part_in_r²SCAN_eV": -1.1}], "in_r²SCAN": {"bader_charge_without_and_with_the_hole_e": [-0.76, 0.01], "species'_gain_of_bader_electrons_with_the_hole": 0.19, "correction_for_the_hole's_images_already_included_eV": 2.46}}, {"line": "Cl 2p3/2", "atom": "Cl3", "which_is": "Cl in Cl2Si, bonded to Si", "atoms_like_it_with_itself": 1, "bond_lengths_ang": {"Si": [2.19]}, "hydrogen_bonds": ["accepted from O, 2.55 Å from the H"], "height_over_the_clean_face's_outermost_heavy_atom_ang": 2.5, "binding_energy_eV": {"r²SCAN": 203.4, "HSE06": 203.37, "PBEsol": 203.42}, "shifts": [{"from": "free SiCl4's Cl bonded to Si", "eV": {"r²SCAN": -3.32, "HSE06": -3.35, "PBEsol": -3.28}, "initial-state_part_in_r²SCAN_eV": -2.18, "final-state_part_in_r²SCAN_eV": -1.14}], "in_r²SCAN": {"bader_charge_without_and_with_the_hole_e": [-0.75, 0.01], "species'_gain_of_bader_electrons_with_the_hole": 0.2, "correction_for_the_hole's_images_already_included_eV": 2.46}}, {"line": "O 1s", "atom": "O4", "which_is": "surface O bonded to H and 2 Al, and to Si of the species", "atoms_like_it_with_itself": 1, "bond_lengths_ang": {"H": [0.97], "Al": [1.91, 2.05], "species Si": [2.02]}, "height_over_the_clean_face's_outermost_heavy_atom_ang": 0.0, "binding_energy_eV": {"r²SCAN": 536.62, "HSE06": 536.55, "PBEsol": 536.59}, "shifts": [{"from": "the substrate's own line", "eV": {"r²SCAN": 2.38, "HSE06": 2.4, "PBEsol": 2.25}, "initial-state_part_in_r²SCAN_eV": 1.95, "final-state_part_in_r²SCAN_eV": 0.43}], "in_r²SCAN": {"bader_charge_without_and_with_the_hole_e": [-1.5, -1.0], "correction_for_the_hole's_images_already_included_eV": 2.23}}, {"line": "O 1s", "atom": "O5", "which_is": "surface O bonded to 2 Al, and to Si of the species", "atoms_like_it_with_itself": 2, "bond_lengths_ang": {"Al": [1.83, 2.08], "species Si": [1.63]}, "height_over_the_clean_face's_outermost_heavy_atom_ang": 0.0, "binding_energy_eV": {"r²SCAN": 534.95, "HSE06": 534.86, "PBEsol": 535.01}, "shifts": [{"from": "the substrate's own line", "eV": {"r²SCAN": 0.71, "HSE06": 0.71, "PBEsol": 0.67}, "initial-state_part_in_r²SCAN_eV": 0.41, "final-state_part_in_r²SCAN_eV": 0.3}], "in_r²SCAN": {"bader_charge_without_and_with_the_hole_e": [-1.63, -0.93], "range_of_the_like_atoms'_initial-state_shifts_from_this_one_eV": [0.0, 0.23], "correction_for_the_hole's_images_already_included_eV": 2.23}}], "agreement_of_the_functionals": {"shifts_whose_sign_they_agree_on": 5, "shifts_whose_sign_they_disagree_on": 0, "their_mean_span": "0.08 eV, or 3% of the shifts' mean size"}, "clean_face's_top_atoms'_binding_energies_in_r²SCAN_eV": ["O bonded to H and 2 Al, 0.0 Å deep: 535.89", "O bonded to 4 Al, 2.2 Å deep: 534.48"], "structure": {"about": "In Å, with z along the outward normal. The atoms with lines are numbered, and the rest of the species and the slab's nearest atoms follow.", "cell_ang": [[12.576, 0.0, 0.0], [-6.288, 10.891, 0.0], [0.0, 0.0, 20.0]], "atoms": ["Si1 0.00 0.00 0.00", "Cl2 0.44 -1.49 1.60", "Cl3 -0.72 1.22 1.68", "O4 -0.26 1.80 -0.87", "O5 1.41 -0.21 -0.79", "H -0.24 2.36 -0.07", "O -1.22 -0.73 -0.79", "Al 2.63 0.80 -1.70", "Al -1.84 2.37 -1.78", "H 0.81 -2.63 -0.03", "Al 0.93 2.89 -2.13", "Al 1.77 -1.81 -2.06", "H -2.68 1.12 0.06", "O 2.25 2.35 -0.85", "O -1.53 0.92 -2.99", "O -0.68 3.31 -2.98", "O 0.63 4.31 -0.86", "O 2.93 -0.63 -2.96", "O 1.28 1.29 -3.01", "O 0.62 -2.80 -0.97", "O 3.12 -2.31 -0.85", "H 1.05 4.04 -0.03", "O -2.94 1.25 -0.86", "O 0.20 -1.35 -3.00", "O 4.17 0.34 -0.88", "O -2.20 3.86 -0.83", "H 3.84 -1.66 -0.77", "H -1.47 4.51 -0.80", "Al -0.93 -2.30 -1.74"]}, "run_times": ["the ground state of a slab in VASP, in PBEsol and then r²SCAN and then HSE06, with its answer to a field (155 atoms): 1,474 s on 16 vCPUs (Intel Xeon).", "a core hole of a slab in VASP, in PBEsol and then r²SCAN and then HSE06, 5 runs (155 atoms): 710 to 1,062 s each on 16 vCPUs (AMD EPYC, Intel Xeon)."]}